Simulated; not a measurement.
{"formula": "Y3WB7", "space_group": "Cmcm", "property": "Seebeck coefficient against doping and temperature", "of": {"carriers": "electrons"}, "method": {"name": "Boltzmann equation at a constant relaxation time, on r²SCAN's bands with spin–orbit coupling", "program": "The DFT code and BoltzTraP2 26.3.1", "known_error": "In our tests on six undoped semimetals at 300 K, it had the wrong sign in four, and missed the measured coefficients by 9 to 177 μV/K. In later tests with the DFT code on ScAs and WSi₂, whose bands overlap by over 1 eV, it had the right signs, and missed their small coefficients by up to 7 μV/K. Our only test on a doped crystal whose bands overlap by over 0.1 eV in r²SCAN was Cu₃SbSe₄, which is really a semiconductor, and there it missed measured coefficients by up to 340 μV/K. Our checks add no k-points between the lines that a note describes, so a value can occasionally be off by several times what they show, above all where many bands cross near an edge, as in a supercell."}, "notes": ["Each mass is that of one parabolic band with as many electrons and the same conductivity or Seebeck coefficient. Those are of the electrons alone, and count the undoped crystal's own among them.", "The values without an axis are for grains of all orientations side by side.", "While one sign of carrier conducts, the coefficient depends on how the relaxation time changes with energy, and not on its length. The second set of values has scattering in proportion to the density of states, which in doped crystals missed measurements by more, nearly always falling short, and sometimes had the wrong sign. Among undoped semimetals it had the measured sign in CoSi, NbP, NbAs, TaAs and ScAs, but on r²SCAN's bands not in Fe₂VAl.", "Doping only moves the Fermi level in the static crystal's bands, which is crude at 10²¹ per cm³. Phonon drag and polarons are left out, and whether the crystal can be so doped or so heated isn't calculated."], "caution": "Some of these results are doubtful; see the notes after them.", "values": {"net_doping_per_cm3": [1e+18, 1e+19, 1e+20, 1e+21], "seebeck_coefficient_microvolt_per_K": {"300 K": [-20, -21, -26, -27], "600 K": [-7, -8, -13, -40], "900 K": [-6, -7, -10, -34]}, "seebeck_coefficient_with_scattering_by_density_of_states_microvolt_per_K": {"300 K": [6, 6, 4, -7], "600 K": [3, 3, 3, -4], "900 K": [-3, -3, -3, -5]}, "seebeck_coefficient_by_axis_microvolt_per_K": {"a": {"300 K": [-21, -22, -28, -29], "600 K": [-8, -8, -14, -48], "900 K": [-7, -7, -11, -41]}, "b": {"300 K": [-15, -15, -19, -21], "600 K": [-9, -9, -13, -31], "900 K": [-13, -13, -15, -28]}, "c": {"300 K": [-24, -24, -29, -27], "600 K": [-6, -6, -11, -35], "900 K": [0, 0, -3, -26]}}, "conductivity_over_relaxation_time_1e18_per_ohm_m_s": {"300 K": [43, 43, 45, 63], "600 K": [53, 53, 54, 64], "900 K": [63, 63, 63, 69]}, "conductivity_over_relaxation_time_by_axis_1e18_per_ohm_m_s": {"a": {"300 K": [59, 59, 62, 89], "600 K": [76, 76, 76, 92], "900 K": [93, 93, 93, 100]}, "b": {"300 K": [36, 36, 37, 48], "600 K": [41, 41, 42, 48], "900 K": [46, 46, 46, 50]}, "c": {"300 K": [35, 35, 36, 52], "600 K": [43, 43, 43, 51], "900 K": [51, 51, 51, 54]}}, "undoped_seebeck_coefficient_microvolt_per_K": {"300 K": -20, "600 K": -7, "900 K": -6}, "undoped_seebeck_coefficient_with_scattering_by_density_of_states_microvolt_per_K": {"300 K": 6, "600 K": 3, "900 K": -3}, "undoped_seebeck_coefficient_by_axis_microvolt_per_K": {"a": {"300 K": -21, "600 K": -7, "900 K": -7}, "b": {"300 K": -15, "600 K": -9, "900 K": -13}, "c": {"300 K": -24, "600 K": -6, "900 K": 0}}, "undoped_conductivity_over_relaxation_time_1e18_per_ohm_m_s": {"300 K": 43, "600 K": 53, "900 K": 63}, "undoped_conductivity_over_relaxation_time_by_axis_1e18_per_ohm_m_s": {"a": {"300 K": 59, "600 K": 76, "900 K": 93}, "b": {"300 K": 36, "600 K": 41, "900 K": 46}, "c": {"300 K": 35, "600 K": 43, "900 K": 51}}, "undoped_carriers_of_each_sign_per_cm3": {"300 K": 2.8e+20, "600 K": 4.6e+20, "900 K": 7.4e+20}, "fermi_level_above_the_conduction_band_bottom_eV": {"300 K": [0.08, 0.09, 0.09, 0.17], "600 K": [0.08, 0.08, 0.09, 0.16], "900 K": [0.08, 0.08, 0.09, 0.15]}, "conductivity_mass_in_electron_masses": {"300 K": [0.33, 0.33, 0.35, 0.53], "600 K": [0.48, 0.48, 0.49, 0.62], "900 K": [0.65, 0.65, 0.66, 0.76]}, "seebeck_mass_in_electron_masses": {"300 K": [1.8, 1.8, 1.8, 1.5], "600 K": [1.8, 1.8, 1.7, 1.7], "900 K": [1.7, 1.7, 1.7, 1.7]}, "highest_power_factor_over_relaxation_time_1e10_W_per_m_K2_s": {"300 K": 5.6, "600 K": 10, "900 K": 7.9}, "doping_at_that_power_factor_per_cm3": {"300 K": 5e+20, "600 K": 1e+21, "900 K": 1e+21}, "seebeck_coefficient_at_that_power_factor_microvolt_per_K": {"300 K": -32, "600 K": -40, "900 K": -34}, "overlap_of_these_bands_eV": 0.24}, "structure": {"cell": {"a": 3.468, "b": 15.999, "c": 9.483}, "sites": [["Y", "4c", 0, 0.2436, 0.25], ["Y", "8f", 0, 0.1066, 0.5602], ["W", "4c", 0, 0.0536, 0.25], ["B", "4c", 0, 0.4563, 0.25], ["B", "8f", 0, 0.2724, 0.5337], ["B", "8f", 0, 0.3655, 0.6473], ["B", "8f", 0, 0.4802, 0.5924]], "relaxed_in": "r²SCAN", "starting_structure": "a measured one from the Crystallography Open Database"}, "ground_state": {"method": "r²SCAN", "program": "dft", "energy_above_hull_meV_per_atom": 0, "magnetic_order": "none"}, "notes_on_the_results": {"notes": ["The undoped crystal's own electrons and holes change the coefficient by 10 μV/K or more up to 10²¹ per cm³ at 300 K, up to 10²¹ at 600 K and up to 10²¹ at 900 K, and the second set's often at heavier doping and lower temperature too. Those values hang on the overlap, and on giving electrons and holes the same relaxation time. r²SCAN can close a real gap. HSE06 gives these bands no gap.", "The bands have an overlap of 0.24 eV, against an overlap of 0.25 eV without spin–orbit coupling. A narrow gap or an overlap can change much with the method, and these results with it.", "Within 0.3 eV of their bottom, the conduction bands have minima at a point near k = (0.08, 0.18, 0) (4 valleys), at a point near k = (0.17, 0.37, 0.33) (8 valleys, 0.01 eV higher), at a point near k = (0.23, 0.6, 0) (4 valleys, 0.02 eV higher), at a point near k = (0.08, 0.99, 0) (2 valleys, 0.06 eV higher) and further off at other points. Here k is in the reciprocal axes of the conventional cell. Valleys with a barrier of under 15 meV between them count as one. Where two bands cross, the interpolation can make the crossing look like a valley.", "The sums count the calculated bands' states within 1.2 eV of the band edges, with BoltzTraP2's limit on the Fermi function's argument (fd._FD_XMAX) set to 60. For the second set, our script finds the mean squared velocity at each energy in bins of 0.005 meV, on up to eight randomly shifted k-meshes.", "BoltzTraP2 interpolated the bands from 2,381 k-points that symmetry leaves distinct, and misses further points near the edges by about 3 meV. The crystal's lattice planes lie up to 9.5 Å apart, so each k-point near a band edge was put on a line of 16 across the zone, at right angles to those planes. As a check, the sums were repeated with lines of half as many, and with a Fourier series that is smoother from one line to the next, and on a coarser mesh of the interpolated bands, each time with other random shifts. That changes the given tables of Seebeck coefficients and conductivities by 2% or less, with a coefficient's size taken as at least 86 μV/K and at most 500.", "If the real crystal has a gap, even HSE06 may leave it too narrow or closed, since the structure was relaxed without one, which can move the bonds that set it.", "The undoped values hang on the overlap, and the coefficient above all on the assumption that electrons and holes have the same relaxation time. At 300 and 600 K the two sets disagree even in its sign, so the bands alone don't settle it.", "The highest power factor is sought among the dopings of 10¹⁷ to 10²¹ per cm³ that give the coefficient the carriers' own sign, and leave the Fermi level within 0.5 eV of the overlap. At 600 and 900 K it is still rising at one of those limits. At 300, 600 and 900 K its coefficient is under 100 μV/K in size, so the carriers' own conduction of heat would leave a poor thermoelectric."]}, "run_times": {"this_property": ["r²SCAN+SOC single point with band energies, 11 runs (22 atoms, 240 k-points): from 40 s (bands at 45 k-points) to 4.9 min (bands at 239 k-points) on 16 vCPUs, summing to 26 min.", "BoltzTraP2, band interpolation and Boltzmann transport, 4 runs (22 atoms, 10 bands): from 67 s to 2.3 min (both of those: 2,381 irreducible k-points) on 4 vCPUs (AMD EPYC), summing to 7.0 min.", "BoltzTraP2, band interpolation and search for valleys (22 atoms, 10 bands, 710 irreducible k-points): 24 s on 4 vCPUs (AMD EPYC).", "Together these used 7.5 vCPU-hours."]}}